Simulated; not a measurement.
{"formula": "Sr11Os4O24", "space_group": "I4_1/a", "property": "magnetic ground state among collinear orders", "method": {"name": "r²SCAN", "program": "dft", "known_error": "On insulators without a U in our tests, it told rightly whether a magnet has a net moment or is an antiferromagnet in 124 of 135, missed measured ordered moments by 0.4 μB on average, and gave an order to 9 of 22 that really have none. Its competing phases and elements may have used any of our builds. Put on one zero, their energies agreed within 0.13 meV per atom in nine of ten, but about one magnetic run in fifty ended in another state."}, "notes": ["The moments are spins alone, and a site's is that within a sphere whose radius is about 0.4 of its atom's shortest bond. That holds only a third to three quarters of a 4d or 5d ion's spin.", "A label such as Os1 counts that element's sites, in the structure's order.", "The values with spin–orbit coupling rest on a further run, with no atom moved and the spins started along c. All the others leave it out.", "The magnetic orders were compared without spin–orbit coupling, which is strong on Os, and can change which is lowest."], "caution": "Some of these results are doubtful; see the notes after them.", "structure": {"origin_choice": 2, "cell": {"a": 11.692, "c": 16.028}, "sites": [["Sr", "4a", 0, 0.25, 0.125], ["Sr", "8e", 0, 0.25, 0.3617], ["Sr", "16f", 0.0239, 0.0366, 0.719], ["Sr", "16f", 0.2049, 0.0127, 0.1373], ["Os", "8c", 0, 0, 0], ["Os", "8d", 0, 0, 0.5], ["O", "16f", 0.013, 0.4758, 0.1175], ["O", "16f", 0.0758, 0.4221, 0.5841], ["O", "16f", 0.0966, 0.1267, 0.476], ["O", "16f", 0.1044, 0.4374, 0.4213], ["O", "16f", 0.1148, 0.1131, 0.9972], ["O", "16f", 0.1214, 0.3828, 0.9814]], "relaxed_in": "r²SCAN", "starting_structure": "a calculated one from the Materials Project"}, "values": {"magnetic_order": "antiferromagnetic", "kind_of_order_is_decided_in_this_method": false, "net_moment_μB_per_formula_unit": 0.0, "site_moments_μB": {"Os1": [0.82, -0.82, 0.79, -0.79], "Os2": [0.41, -0.41], "O1": [0.07, -0.07], "O3": [0.07, -0.07], "O4": [0.08, -0.08], "O5": [0.06, -0.06], "O6": [0.1, -0.1]}, "with_spin_orbit": {"sizes_of_spin_moments_μB": {"Os": {"from": 0.37, "to": 0.78}}, "net_spin_moment_μB_per_formula_unit": 0.07}, "without_it_on_the_same_k_points": {"sizes_of_spin_moments_μB": {"Os": {"from": 0.41, "to": 0.82}}, "net_spin_moment_μB_per_formula_unit": 0.0}, "list_of_orders": [{"order": "the ground state's order (spins opposed in half of the Os1–Os1 pairs at 5.76 Å, half of the Os2–Os2 pairs at 5.76 Å and half of the Os1–Os2 pairs at 5.85 Å)", "energy_meV_per_magnetic_atom": -5.1}, {"order": "spins opposed in half of the Os1–Os1 pairs at 5.76 Å, half of the Os2–Os2 pairs at 5.76 Å and 3/4 of the Os1–Os2 pairs at 5.85 Å", "energy_meV_per_magnetic_atom": -4.2}, {"order": "spins opposed in half of the Os1–Os1 pairs at 5.76 Å, half of the Os2–Os2 pairs at 5.76 Å and 1/4 of the Os1–Os2 pairs at 5.85 Å", "energy_meV_per_magnetic_atom": -3.8}, {"order": "parallel spins", "energy_meV_per_magnetic_atom": 0}, {"order": "spins opposed in all of the Os1–Os1 pairs at 5.76 Å, none of the Os2–Os2 pairs at 5.76 Å and half of the Os1–Os2 pairs at 5.85 Å", "energy_meV_per_magnetic_atom": 4.7}]}, "ground_state": {"method": "r²SCAN", "program": "dft", "energy_above_hull_meV_per_atom": 0}, "notes_on_the_results": {"notes": ["By their coarse meshes of k-points, the list's energies can be several meV off.", "The magnetic order is undecided, since the lowest states are too close to rank with confidence. One of them has a net moment of 1.0 μB per formula unit, and the values are for another. Spins are opposed in half of the Os1–Os1 pairs at 5.76 Å and in half of the Os1–Os2 pairs at 5.76 Å.", "This is the lowest state found from 40 collinear starts. The list's distances and energies, per Os, are from rougher runs with fewer k-points, on the structure relaxed from parallel spins. With the full k-points, and relaxed only where that promised a gain, this state lies 5.1 meV per Os below parallel spins. Relaxing this order promised next to no gain, so its structure is the one to which the parallel start relaxed. The list leaves out further states, from −3.6 up.", "The ground state's band edges weren't searched for again with spin–orbit coupling, so its gap with that may be too wide.", "Without a U, the gap in r²SCAN of a compound with moments on an open d shell can be several times too narrow."]}}